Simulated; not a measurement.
{"formula": "RbPuP2S7", "space_group": "P2_1/c", "property": "effective masses", "method": {"name": "r²SCAN without spin–orbit coupling or phonons, as the bare bands' conductivity masses, averaged over each edge's carriers at 300 K", "program": "The DFT code and BoltzTraP2 26.3.1"}, "notes": ["A carrier's mass is the harmonic mean over directions.", "The distance to the next band is the least at one k-point, among the states within 0.1 eV of the edge.", "A density-of-states mass is that of one band with both spins which would hold as many carriers.", "The moments are held in their order, which a real crystal may have lost at 300 K. Another order, even of nearly the same energy, can halve or double a heavy mass.", "Values are capped at 50 mₑ. A heavier mass is only rough, and the interpolation's noise can make it far too light.", "In reality an actinide's 5f bands are much changed by spin–orbit coupling and by correlation, which are left out, so the figures for any edge that is made of them are only a rough guide.", "Coordinates of k are in the reciprocal axes of the conventional cell.", "The remaining notes are on the crystal's structure and ground state.", "A partly filled 5f shell has several states in r²SCAN, and a calculation can end in one that is up to 0.1 eV per atom above the lowest, with another gap and another ranking of the magnetic orders.", "r²SCAN puts the filled 5f levels of plutonium too high and the empty ones too low, so the real gap may be much wider than r²SCAN's.", "With spin–orbit coupling a gap in r²SCAN is usually too narrow, so it needn't be nearer the real one than the gap without.", "r²SCAN can choose the wrong magnetic order, or give one to a crystal that really has none."], "caution": "Some of these results are doubtful; see the notes after them.", "values": {"electron_mass_mₑ": "over 50", "electron_masses_by_direction_mₑ": {"normal to the ab plane": 40, "along b": "over 50", "along a": "over 50"}, "electron_density_of_states_mass_mₑ": 12, "effective_density_of_conduction_states_at_300_K_per_cm3": 1.1e+21, "conduction_bottom_at": "near k = (0.4, 0.01, −0.42)", "distance_to_the_next_conduction_band_of_its_spin_eV": 0.0, "distance_to_the_conduction_bottom_of_the_other_spin_eV": 1.1, "hole_mass_mₑ": "over 50", "hole_masses_by_direction_mₑ": {"along c": 30, "along b": "over 50", "along a": "over 50"}, "hole_density_of_states_mass_mₑ": 10, "effective_density_of_valence_states_at_300_K_per_cm3": 7.9e+20, "valence_top_at": "zone-boundary point k = (0.5, 0, 0)", "distance_to_the_next_valence_band_of_its_spin_eV": 0.0, "distance_to_the_valence_top_of_the_other_spin_eV": 1.04}, "structure": {"cell": {"a": 9.978, "b": 12.496, "c": 9.082, "beta": 90.63}, "sites": [["Rb", "4e", 0.0999, 0.1961, 0.1334], ["Pu", "4e", 0.3627, 0.6406, 0.609], ["P", "4e", 0.2339, 0.6035, 0.9778], ["P", "4e", 0.3155, 0.036, 0.8035], ["S", "4e", 0.1411, 0.5587, 0.79], ["S", "4e", 0.1428, 0.7086, 0.1112], ["S", "4e", 0.1707, 0.525, 0.4314], ["S", "4e", 0.2533, 0.0503, 0.5792], ["S", "4e", 0.3523, 0.1915, 0.8526], ["S", "4e", 0.4147, 0.6673, 0.928], ["S", "4e", 0.4813, 0.5572, 0.3231]], "relaxed_in": "r²SCAN", "starting_structure": "a measured one from the Crystallography Open Database"}, "ground_state": {"method": "r²SCAN", "program": "dft", "energy_above_hull_meV_per_atom": 0, "magnetic_order": "ferromagnetic", "kind_of_order_is_decided_in_this_method": false}, "notes_on_the_results": {"notes": ["Electrons, whose edge lies at a point near k = (0.4, 0.01, −0.42): 39.6 mₑ normal to the ab plane, 74 along b and 230 along a, with a harmonic mean of 70. Their density-of-states mass, that of one band with both spins which would hold as many carriers as all their valleys do, is 12.1 mₑ. At the edge's own wavevector, the next band of its spin lies 0.01 eV higher. Among the states within 0.1 eV of the edge, that vertical distance falls to zero. The other spin's edge lies about 1.10 eV higher.", "Holes, whose edge lies at the zone-boundary point k = (0.5, 0, 0): 29.9 mₑ along c, 60 along b and 190 along a, with a harmonic mean of 54. Their density-of-states mass, that of one band with both spins which would hold as many carriers as all their valleys do, is 9.99 mₑ. At the edge's own wavevector, the next band of its spin lies 0.05 eV lower. Among the states within 0.1 eV of the edge, that vertical distance falls to zero. The other spin's edge lies about 1.04 eV lower.", "HSE06 puts the conduction bottom near k = (0.5, 0, −0.17), so the electrons' masses may differ from these.", "HSE06 puts the valence top at zone-boundary point k = (0.5, 0.5, 0), so the holes' masses may differ from these.", "The gap of these bands, 0.92 eV, is well under HSE06's, 3.16, so their edges may be other states than the real ones, or have other shapes.", "The interpolation failed our checks on a uniform k-mesh of 54 points, so these masses are from one of 144, with any finer points near the band edges.", "The remaining notes are on the crystal's structure and ground state.", "The ground state's moments on plutonium are the spins alone, without the orbital moments that spin–orbit coupling brings. The real moments on plutonium, and their order, may be quite different, or they may vanish.", "The magnetic order is undecided, since the lowest states are too close to rank with confidence.", "The ground state's band edges weren't searched for again with spin–orbit coupling, so its gap with that may be too wide."], "on_the_method": {"known_error": "We have no test on magnets or on bands as narrow as its electrons' and holes', whose masses depend strongly on the functional, and whose real carriers often hop as small polarons."}}, "run_times": {"this_property": ["r²SCAN single point with band energies, 14 runs (44 atoms, 32 k-points, spin-polarised): from 2.4 min (bands at 1 k-point) to 11 min (bands at 160 k-points) on 16 vCPUs (AMD EPYC), summing to 1.8 h.", "BoltzTraP2, band interpolation and Boltzmann transport, 2 runs (44 atoms, 18 bands): 3 s (259 irreducible k-points) and 4 s (37 irreducible k-points) on 4 vCPUs (AMD EPYC).", "Together these used 28 vCPU-hours."]}}